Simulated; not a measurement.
{"formula": "CaCuO2", "space_group": "P4/mmm", "property": "a calculation that gave no result", "of": {"calculation": "a core-hole calculation", "settings": {"element": "Cu", "functional": "hse06"}}, "method": {"name": "a core-hole calculation in HSE06, for the crystal as relaxed in r²SCAN", "program": "dft"}, "notes": ["The remaining notes are on the crystal's structure and ground state.", "A non-collinear magnetic order, of which none was calculated, may be lower.", "r²SCAN can choose the wrong magnetic order, or give one to a crystal that really has none."], "caution": "The crystal's structure or ground state is in some doubt; see the notes after the results.", "structure": {"cell": {"a": 3.837, "c": 3.162}, "sites": [["Ca", "1a", 0, 0, 0], ["Cu", "1d", 0.5, 0.5, 0.5], ["O", "2e", 0, 0.5, 0.5]], "relaxed_in": "r²SCAN", "starting_structure": "a calculated one from the Materials Project"}, "ground_state": {"method": "r²SCAN", "program": "dft", "energy_above_hull_meV_per_atom": 8, "magnetic_order": "antiferromagnetic"}, "notes_on_the_results": {"notes": ["The DFT code gave no binding energy, since with the hole the supercell's moments or occupations changed by more than it allows for a hole.", "The remaining notes are on the crystal's structure and ground state.", "Learned potentials relaxed some other structures of this formula and put them higher, and DFT didn't calculate them, so one may still be lower.", "Without a U, the gap in r²SCAN of a compound with moments on an open d shell can be several times too narrow."]}, "run_times": {"this_calculation": ["HSE06 single point (8 atoms, 128 k-points, spin-polarised): 2.5 min on 16 vCPUs (Intel Xeon).", "PBEsol+U DFPT permittivity and Born charges with their ground state (8 atoms, 7×7×7 k-mesh, 10×10×10 k-mesh for the field's response in a reduced basis, spin-polarised): 1.8 min on 16 vCPUs (AMD EPYC).", "pydefect, image-charge correction: 2 s on 4 vCPUs (Intel Xeon).", "HSE06 ΔSCF core-level binding energy from a ground state and a core-hole run, with its final state rejected (64 atoms, 16 k-points, spin-polarised): 29 min on 32 vCPUs (AMD EPYC).", "Together these used 16 vCPU-hours."]}}